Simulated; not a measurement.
{"material": "amorphous B₆₇H₃₃ at 2.005 g/cm³", "family": "covalent amorphous films", "design": {"base": "B", "second": "H", "second_percent": 33, "third": null, "third_percent": 0, "fourth": null, "fourth_percent": 0, "packing": 99}, "nominal_atomic_percent": {"B": 67.0, "H": 33.0}, "method": "One cell of this glass, which learned potentials quenched from the melt and DFT then relaxed. One cell's values scatter about the glass's. Springs hindered gas molecules from forming while it was hot, and where there is Si they also hinder any O from bonding to C or H. The density is an input. So fast a quench leaves far more dangling bonds than a real film has, and the composition may really crystallise or unmix. VASP then calculated the cells in r²SCAN+rVV10 at one k-point, without spin. A cell counts as relaxed if no force is over 0.15 eV/Å. A learned potential proposes how the ions follow a strain or a field, and directions in which it slides are pinned. That can leave one cell's modulus a fifth too high. The moduli are Voigt's averages, an upper bound. Neighbours are counted within 0.4 Å of the sum of their covalent radii but not across four-membered rings, and their means are over the atoms other than hydrogen. The mean bond length averages each kind of bond's median, and leaves out bonds to hydrogen. The formation energy is from the elements' crystals and molecules, whose runs had their own cutoff and k-meshes, with no correction. The electrons' responses are plain r²SCAN's. The spectrum is of independent electrons on a finer mesh, with the empty bands raised by HSE06's shift. The index is at 633 nm, from ε∞ in a finite field, with that spectrum's dispersion. A defect's absorption can pull a cell's index below √ε∞.", "check_against_measurements": {"summary": "Against measurements on deposited films, at their measured densities, this method's mean error, and its root-mean-square error in a change, were: Young's modulus 15% high and 31% (9 cases, and 4 with no value); index 31% high and 76% (10 cases, and 7 with no value); dielectric constant κ 4% low and 23% (13 cases, and 1 with no value). Over amorphous materials of all sorts, they were 1% high and 2% for 50 bond lengths, and 1% high and 13% for 53 coordination numbers. The index did no better than predicting no change. No formation energy or thermal conductivity was compared.", "properties": {"Young's modulus": {"bar": "missed, with an error in a change of 31%, against a bar of 22% and 143% for predicting no change", "least_change_taken_as_resolved": "37%"}, "dielectric constant κ": {"bar": "missed, with an error in a change of 23%, against a bar of 15% and 40% for predicting no change", "least_change_taken_as_resolved": "27%"}, "mean bond length": {"bar": "missed, with an error in a change of 2.7% among films, against a bar of 2% and 22% for predicting no change", "least_change_taken_as_resolved": "4%"}, "mean coordination number": {"bar": "missed, with an error in a change of 13% (15% among films), against a bar of 10% and 69% for predicting no change", "least_change_taken_as_resolved": "17%"}}, "failed": {"refractive index": "an error in a change of 76%, against a bar of 3.5% and 18% for predicting no change"}}, "atoms_in_the_cell": {"B": 87, "H": 43}, "density_g_per_cm3": 2.005, "youngs_modulus_gpa": 220.87, "mean_coordination": 6.287, "mean_bond_length_angstrom": 1.771, "formation_energy_ev_per_atom": 0.117, "pressure_gpa": 11.947, "bulk_modulus_gpa": 133.219, "shear_modulus_gpa": 90.248, "failures": [], "structure_from_the_learned_potential": {"cubic_cell_side_angstrom": 9.34, "positions_angstrom": {"B": [[8.824, 8.707, 7.962], [1.879, 4.604, 1.529], [8.736, 6.064, 9.326], [5.055, 4.991, 4.665], [1.964, 1.485, 6.046], [4.93, 8.081, 7.19], [6.159, 7.676, 4.235], [0.73, 0.347, 8.515], [6.67, 5.437, 4.49], [0.949, 3.18, 1.771], [1.698, 1.657, 1.507], [5.456, 2.988, 2.132], [3.683, 3.4, 0.017], [2.039, 3.101, 0.458], [2.955, 4.936, 2.826], [3.359, 1.715, 0.746], [1.042, 7.925, 5.188], [8.111, 7.831, 0.036], [2.168, 6.482, 5.314], [5.082, 1.284, 4.678], [8.623, 0.296, 0.097], [5.61, 0.076, 1.834], [3.028, 3.219, 3.67], [8.858, 8.666, 1.464], [4.722, 7.833, 5.377], [3.753, 6.567, 0.39], [4.156, 0.333, 7.58], [4.989, 2.433, 0.57], [6.071, 3.441, 7.044], [0.867, 6.063, 8.395], [8.871, 7.025, 7.924], [1.317, 1.622, 7.544], [4.436, 4.145, 2.788], [1.308, 8.773, 3.759], [4.968, 4.089, 0.898], [3.999, 9.281, 4.733], [4.671, 1.417, 1.926], [3.501, 8.814, 6.308], [2.481, 0.415, 7.661], [4.789, 3.886, 6.004], [0.828, 0.32, 0.916], [4.193, 2.716, 4.952], [7.648, 3.883, 6.669], [3.726, 6.413, 8.006], [0.928, 6.172, 0.754], [5.163, 8.909, 8.698], [2.904, 9.321, 3.496], [5.472, 7.892, 2.556], [2.59, 2.939, 5.447], [6.312, 4.964, 6.141], [7.037, 3.107, 2.531], [8.918, 6.995, 1.413], [6.438, 0.826, 5.67], [2.898, 6.417, 3.598], [2.376, 7.87, 2.733], [1.131, 7.892, 7.855], [2.068, 7.972, 6.451], [3.07, 1.43, 2.627], [1.934, 8.721, 9.234], [7.922, 2.334, 3.726], [1.055, 2.879, 8.52], [4.121, 7.8, 3.66], [4.648, 8.141, 0.841], [2.189, 0.035, 5.212], [1.622, 2.317, 3.114], [7.252, 8.91, 4.664], [5.114, 7.154, 8.772], [7.199, 2.141, 6.66], [6.263, 8.358, 5.974], [3.557, 4.994, 1.153], [2.953, 7.975, 1.057], [3.985, 6.334, 4.887], [6.081, 4.626, 3.131], [4.449, 2.341, 3.296], [2.155, 6.993, 9.128], [3.519, 7.063, 6.448], [8.441, 3.205, 5.224], [6.758, 8.975, 3.045], [7.75, 4.174, 3.724], [1.31, 7.019, 3.803], [3.495, 0.244, 9.209], [5.289, 2.089, 6.286], [6.719, 1.113, 3.96], [7.963, 1.5, 5.184], [1.158, 7.902, 1.45], [7.973, 4.872, 5.343], [1.558, 4.03, 3.166]], "H": [[7.022, 7.661, 6.548], [6.123, 5.866, 6.871], [8.322, 6.529, 2.314], [1.215, 5.164, 7.715], [8.942, 0.884, 5.377], [8.841, 5.647, 5.486], [3.759, 5.251, 7.862], [7.605, 3.138, 1.496], [5.943, 6.921, 2.046], [0.393, 6.35, 3.538], [8.799, 1.916, 3.065], [0.912, 5.413, 1.748], [4.605, 1.534, 7.275], [8.036, 8.892, 2.458], [0.401, 0.091, 3.432], [0.02, 3.415, 8.513], [8.333, 8.504, 4.726], [6.239, 5.464, 2.309], [3.674, 3.511, 8.195], [8.277, 4.206, 7.595], [1.631, 5.528, 5.74], [6.153, 0.198, 8.677], [5.848, 4.738, 0.456], [6.055, 6.456, 8.763], [7.872, 1.205, 0.124], [6.962, 7.784, 0.137], [0.863, 4.496, 3.967], [0.655, 1.549, 6.451], [5.893, 3.64, 8.174], [9.308, 7.828, 5.606], [8.279, 6.658, 6.988], [6.533, 0.382, 1.163], [3.907, 4.283, 6.68], [5.804, 2.001, 9.191], [8.263, 9.109, 7.031], [7.992, 5.149, 0.06], [0.264, 3.191, 5.387], [9.161, 3.299, 1.487], [2.044, 3.913, 5.793], [7.649, 1.683, 7.647], [1.007, 1.823, 3.964], [8.541, 4.693, 3.021], [6.968, 6.652, 4.188]]}}, "structure_relaxed_by_dft": {"cubic_cell_side_angstrom": 9.34, "positions_angstrom": {"B": [[8.851, 8.718, 7.943], [1.847, 4.593, 1.57], [8.728, 6.075, 9.326], [5.021, 4.904, 4.608], [2.138, 1.575, 6.122], [4.879, 7.966, 7.251], [6.101, 7.7, 4.2], [0.766, 0.407, 8.496], [6.639, 5.337, 4.47], [0.91, 3.179, 1.832], [1.672, 1.673, 1.559], [5.424, 2.996, 2.116], [3.624, 3.437, 0.019], [1.943, 3.149, 0.493], [2.932, 4.972, 2.832], [3.292, 1.765, 0.705], [1.007, 7.936, 5.188], [8.119, 7.862, 0.029], [2.156, 6.495, 5.307], [5.087, 1.275, 4.639], [8.649, 0.319, 0.05], [5.672, 0.125, 1.809], [3.02, 3.311, 3.733], [8.872, 8.702, 1.443], [4.708, 7.794, 5.418], [3.743, 6.563, 0.385], [4.098, 0.265, 7.58], [4.94, 2.441, 0.545], [6.019, 3.455, 7.055], [0.855, 6.028, 8.402], [8.889, 7.032, 7.9], [1.304, 1.756, 7.588], [4.394, 4.124, 2.804], [1.308, 8.778, 3.758], [4.938, 4.096, 0.87], [4.028, 9.28, 4.715], [4.652, 1.415, 1.905], [3.52, 8.77, 6.264], [2.598, 0.821, 8.105], [4.729, 3.792, 6.005], [0.81, 0.364, 0.913], [4.254, 2.735, 4.86], [7.603, 3.885, 6.671], [3.8, 6.411, 7.981], [0.921, 6.165, 0.745], [5.191, 8.886, 8.689], [2.935, 9.29, 3.484], [5.511, 7.89, 2.464], [2.821, 3.111, 5.663], [6.26, 4.94, 6.119], [7.004, 2.939, 2.622], [8.915, 7.023, 1.39], [6.456, 0.84, 5.647], [2.893, 6.442, 3.584], [2.343, 7.863, 2.727], [1.147, 7.866, 7.822], [2.047, 7.943, 6.421], [3.042, 1.357, 2.583], [1.948, 8.732, 9.184], [8.034, 2.336, 3.772], [0.919, 2.985, 8.56], [4.164, 7.768, 3.651], [4.636, 8.18, 0.834], [2.233, 0.077, 5.253], [1.656, 2.319, 3.166], [7.26, 8.919, 4.613], [5.158, 7.135, 8.808], [7.202, 2.138, 6.648], [6.287, 8.33, 5.921], [3.529, 5.014, 1.158], [2.905, 7.957, 1.027], [3.983, 6.288, 4.85], [6.063, 4.507, 3.095], [4.325, 2.351, 3.232], [2.205, 6.983, 9.044], [3.504, 7.018, 6.421], [8.457, 3.185, 5.287], [6.762, 9.0, 3.009], [7.779, 4.134, 3.703], [1.285, 7.044, 3.78], [3.565, 0.143, 9.294], [5.325, 2.046, 6.258], [6.732, 1.183, 3.869], [8.001, 1.464, 5.213], [1.134, 7.954, 1.444], [7.965, 4.856, 5.314], [1.564, 4.023, 3.238]], "H": [[7.026, 7.646, 6.531], [6.05, 5.867, 6.808], [8.354, 6.597, 2.339], [1.218, 5.097, 7.751], [8.971, 0.835, 5.436], [8.826, 5.646, 5.443], [4.107, 5.281, 7.818], [7.536, 2.803, 1.565], [6.106, 6.943, 2.038], [0.39, 6.341, 3.517], [8.934, 1.932, 3.148], [0.955, 5.483, 1.795], [4.625, 1.491, 7.222], [8.08, 8.978, 2.428], [0.42, 0.123, 3.427], [9.184, 3.454, 8.634], [8.336, 8.487, 4.568], [6.23, 5.38, 2.308], [3.553, 3.59, 8.201], [8.225, 4.235, 7.59], [1.596, 5.55, 5.724], [6.165, 0.199, 8.596], [5.818, 4.753, 0.441], [6.103, 6.442, 8.882], [7.88, 1.216, 0.068], [6.975, 7.874, 0.155], [0.864, 4.493, 4.037], [0.802, 1.515, 6.47], [5.856, 3.636, 8.188], [9.266, 7.825, 5.613], [8.318, 6.642, 6.954], [6.554, 0.383, 1.072], [3.603, 4.012, 6.581], [5.727, 1.983, 9.145], [8.278, 9.099, 7.001], [7.978, 5.161, 0.066], [0.273, 3.166, 5.5], [9.121, 3.322, 1.571], [2.006, 3.961, 5.677], [7.598, 1.677, 7.656], [1.139, 1.81, 4.084], [8.534, 4.676, 2.979], [6.849, 6.61, 4.124]]}}, "run_times": ["melt and quenches on learned NEPs in LAMMPS, and an anneal on PET-MAD-S 1.6, 6 runs (128 to 130 atoms): 5,410 to 7,908 s each on 4 vCPUs (AMD EPYC, Intel Xeon).", "r²SCAN+rVV10 relaxation in VASP, 5 runs (128 to 130 atoms): 336 to 902 s each on 16 vCPUs (AMD EPYC, Intel Xeon).", "r²SCAN response to a field in VASP, 2 runs (130 atoms): 802 to 1,022 s each on 16 vCPUs (AMD EPYC).", "r²SCAN+rVV10 force constants in VASP, 2 runs (130 atoms): 537 to 724 s each on 16 vCPUs (AMD EPYC).", "r²SCAN+rVV10 elastic constants in VASP, 5 runs (128 to 130 atoms): 643 to 1,509 s each on 16 vCPUs (AMD EPYC, Intel Xeon).", "HSE06 levels in VASP, 3 runs (128 to 130 atoms): 55 to 57 s each on 16 vCPUs (AMD EPYC).", "r²SCAN optical spectrum in VASP, 3 runs (128 to 130 atoms): 184 to 236 s each on 16 vCPUs (AMD EPYC, Intel Xeon).", "r²SCAN response to a field in VASP, with no result: 2,584 s on 16 vCPUs (AMD EPYC)."]}